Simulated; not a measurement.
{"formula": "Ni3Al", "space_group": "Pm-3m", "property": "sound speeds, the Debye temperature, and rough estimates of the thermal conductivity", "method": {"name": "Christoffel's equation for sound, starting from the crystal as relaxed in RPBE", "program": "dft", "run_in": "RPBE", "by_quantity": ["Debye temperature, longitudinal speed of sound, transverse speed of sound: RPBE, from the elastic constants"], "in_general": "The elastic constants, from strained cells in the ground state's own method, give the speeds and the Debye temperature. Cahill's model gives the conductivity of a glass, and Slack's formula a rough one for the crystal, with no scattering calculated and the anharmonicity guessed from Poisson's ratio. In our test on 51 measured crystals, with r²SCAN's elastic constants, Slack's was typically off by a factor of 2.6, either way. The ground state's own program gives the stresses. Our own scripts fit the elastic constants to them, and apply the published formulas."}, "structure": {"cell": {"a": 3.598}, "sites": [["Ni", "3c", 0, 0.5, 0.5], ["Al", "1a", 0, 0, 0]], "relaxed_in": "RPBE", "starting_structure": "a calculated one from the Materials Project"}, "values": {"longitudinal_sound_speed_of_a_polycrystal_in_km/s": 6.21, "shear_sound_speed_of_a_polycrystal_in_km/s": 3.39, "Debye_mean_of_the_sound_speeds_in_km/s": 3.72, "highest_sound_speed_in_any_direction_in_km/s": 6.79, "lowest_sound_speed_in_any_direction_in_km/s": 2.51, "acoustic_impedance_of_a_polycrystal_in_MRayl": 45.0, "Debye_temperature_from_the_elastic_constants_in_K": 488, "least_lattice_thermal_conductivity_at_300_K_by_Cahill's_model_in_W/(m_K)": 1.18, "lattice_thermal_conductivity_at_300_K_by_Slack's_formula_in_W/(m_K)": null}, "notes_on_the_results": {"notes": ["Sound, from the elastic constants by the DFT code's RPBE: in a polycrystal 6.21 km/s lengthwise and 3.39 in shear, from a bulk modulus of 168 GPa, a shear modulus of 83.3 GPa and a density of 7.24 g/cm³. Its acoustic impedance is 45.0 MRayl.", "The three waves' speeds in km/s are 5.63, 4.14 and 4.14 along a. Over all directions they range from 2.51 to 6.79.", "Debye temperature: 488 K, from a mean speed of 3.72 km/s, which is over the single crystal's directions and weights the slowest waves most.", "Cahill's model gives 1.18 W/(m K) at 300 K for the conductivity that its lattice would have as a glass, which is roughly the least that it could have.", "In RPBE it is a metal, whose electrons carry and scatter heat, so Slack's estimate is left out."]}, "run_times": {"this_calculation": ["RPBE relaxation in a fixed cell for the elastic constants, 3 runs (4 atoms, 21×21×21 k-mesh, spin-polarised, 1 step): 7 to 39 s each on 16 vCPUs, summing to 70 s."]}}